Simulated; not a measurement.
{"formula": "KCeAuSe3", "space_group": "Cmcm", "property": "spin–orbit splittings at the band edges", "method": {"name": "r²SCAN with spin–orbit coupling", "program": "dft", "known_error": "In our tests on 11 semiconductors with no atom heavier than tellurium, r²SCAN's split-off energies were typically 5% under the measured ones (in Carrier and Wei, arXiv:cond-mat/0403409), while its gaps are usually too narrow, and its spin splittings have had only one test against measurement (Sakano et al., arXiv:1205.3005)."}, "notes": ["The bands, and so the gap, were made self-consistent with spin–orbit coupling, with no atom moved.", "The crystal has an inversion, which with time reversal keeps every level twofold, so no band's spins are split.", "Coordinates of k are in the reciprocal axes of the conventional cell.", "The remaining notes are on the crystal's structure and ground state.", "r²SCAN leaves the 4f electron of trivalent Ce at the Fermi level, which can make an insulator a metal. A partly filled 4f shell has several states in r²SCAN, and a calculation can end in one that is up to 0.1 eV per atom above the lowest.", "With spin–orbit coupling a gap in r²SCAN+rVV10 is usually too narrow, so it needn't be nearer the real one than the gap without."], "caution": "The crystal's structure or ground state is in some doubt; see the notes after the results.", "values": {"r²SCAN_gap_without_the_coupling_eV": 0.7, "r²SCAN_gap_with_the_coupling_eV": 0.58, "valence_top_at": "Γ", "conduction_bottom_at": "zone-boundary point k = (0.5, 0.5, 0)", "valence_spin_splitting_meV": 0, "valence_spin_splitting_coefficient_α_eV_Å": 0, "conduction_spin_splitting_meV": 0, "conduction_spin_splitting_coefficient_α_eV_Å": 0}, "structure": {"cell": {"a": 4.197, "b": 14.328, "c": 10.762}, "sites": [["K", "4c", 0, 0.2495, 0.25], ["Ce", "4a", 0, 0, 0], ["Au", "4c", 0, 0.5417, 0.25], ["Se", "4c", 0, 0.9271, 0.25], ["Se", "8f", 0, 0.3661, 0.5468]], "relaxed_in": "r²SCAN+rVV10", "starting_structure": "a calculated one from the Alexandria database"}, "ground_state": {"method": "r²SCAN+rVV10", "program": "dft", "energy_above_hull_meV_per_atom": 3, "magnetic_order": "none"}, "notes_on_the_results": {"notes": ["Without the coupling, neither edge is a threefold level that lies clear of the other bands, so no split-off energy is given.", "The remaining notes are on the crystal's structure and ground state.", "At its size, the gap in r²SCAN+rVV10 is typically 20 to 40% too narrow, by our tests, and can be under half the real one.", "Its Ce comes out tetravalent, with no moment, which is doubtful in a compound without N, O, F or Cl: in our tests Ce was trivalent in all 30 such compounds that had a gap and a measured structure, though most of their formulas ask for that. So the real crystal, if it exists, may have moments on Ce, and then a narrower gap or none, whatever the method's usual error."]}, "run_times": {"this_property": ["r²SCAN single point, 2 runs (12 atoms): 7 s (48 k-points) and 40 s (144 k-points) on 4 vCPUs.", "r²SCAN single point with band energies (12 atoms, 80 k-points, bands at 100 k-points): 12 s on 16 vCPUs (AMD EPYC).", "r²SCAN single point with band energies (12 atoms, 80 k-points, bands at 25 k-points): 40 s on 4 vCPUs (Intel Xeon).", "r²SCAN+SOC single point with band energies (12 atoms, 81 k-points, with a search for the band edges over many further k-points): 15 s on 16 vCPUs (AMD EPYC).", "Together these used 13 vCPU-minutes."]}}